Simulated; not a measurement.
{"material": "monolayer ZrNCl on NiSi₂(111)", "family": "contacts to monolayer semiconductors", "design": {"channel": "ZrNCl", "contact": "NiSi2", "face": null}, "system": "monolayer ZrNCl on NiSi₂(111)", "channel": "ZrNCl", "contact": "NiSi₂", "contact_structure": "fluorite", "contact_face": "(111)", "method": "One unstrained sheet on a slab of the contact, relaxed in r²SCAN+rVV10 by our DFT code, with 0.1 eV of Gaussian smearing, from a structure that the learned potential PET-MAD had chosen and relaxed. The free sheet's HSE06 band edges, with spin–orbit shifts from r²SCAN in VASP, are placed by the electrostatic potential at the sheet's innermost atoms. The values are the cells' weighted mean.", "check_against_measurements": {"summary": "Against published spectra of 18 monolayers on clean conductors (such as those of Bruix et al.), hole barriers were 0.20 eV off (root mean square, and 0.64 at worst), and the change from one channel to another 0.13 eV off, while three monolayer transistors' electron barriers (Xing et al. and Liu et al.) were 0.16 to 0.63 eV under the calculated ones. The change from one contact to another is much less sure: in those spectra it was 0.23 eV off, no better than predicting no change (0.20), and in devices, mostly of thicker flakes that were calculated as one sheet, it was 0.34 eV off against 0.42, a gain that rests on one laboratory's series, with only 5 of 14 large calculated changes measured at half their size or more. One more measured contact gave no result, as its relaxation didn't settle. A later comparison, with one spectrum each of MoSSe, WSSe, PtTe₂, phosphorene, arsenene and PbI₂ (such as that of Sakano et al.), was worse: their hole barriers were 0.38 eV off (0.73 for phosphorene), and a change of channel 0.41 eV, against 0.73 for predicting none. Beyond those, only the dichalcogenides of Mo and W, PtSe₂, InSe and GaSe were compared. The other properties, the metallic compounds and most of the other contacts weren't.", "properties": {"electron barrier": {"bar": "missed, with an error of 0.23 eV in a change of contact in spectra, against 0.20 for predicting no change, though it met the bar in devices and, over all the spectra, for a change of channel", "least_change_taken_as_resolved": "0.45 eV"}, "hole barrier": {"bar": "missed, with an error of 0.23 eV in a change of contact in spectra, against 0.20 for predicting no change, though it met the bar in devices and, over all the spectra, for a change of channel", "least_change_taken_as_resolved": "0.45 eV"}}, "failed": {"a barrier's change between two contacts, against spectra": "an error in a change of 0.23 eV, against a bar of 0.40 and 0.20 for predicting no change, though it beat that against devices"}}, "limits": "This is an ideal, clean and static contact to an undoped sheet, unlike a metal that is evaporated straight onto one. The free sheet's edges are moved rigidly, which leaves out the contact's screening of the gap and the mixing of their states. Barriers read from transistors can be far lower. Only pure Fe, Co and Ni have spin, and no charge density wave is looked for, though a contact's free top layer can relax into one. The sheet can shift one thin slab's work function by up to about 0.3 eV.", "definitions": "The electron barrier is the sheet's conduction edge less the Fermi level, and the hole barrier the Fermi level less its valence edge. The spacing is between the two facing planes of atoms. The work of separation parts the two without letting either relax.", "free_sheet": {"structure": "β", "lattice_A": [3.604, 3.604], "ionisation_energy_eV": 7.379, "electron_affinity_eV": 4.498}, "values": {"electron_barrier_eV": 0.257, "hole_barrier_eV": 2.624, "work_function_of_slab_underside_eV": 4.566, "vacuum_level_change_on_adding_sheet_eV": 0.221, "rigid_work_of_separation_J_per_m2": 0.264, "spacing_between_outer_planes_A": 3.31}, "cells": [{"contact_thickness": "9 planes", "contact_strains": [-0.0132, -0.0132], "area_A2": 146.2, "weight": 0.5, "values": {"electron_barrier_eV": 0.254, "hole_barrier_eV": 2.627, "work_function_of_slab_underside_eV": 4.54, "vacuum_level_change_on_adding_sheet_eV": 0.245, "rigid_work_of_separation_J_per_m2": 0.264, "spacing_between_outer_planes_A": 3.308}, "largest_force_eV_per_A": 0.014, "structure_from_learned_potential": {"cell_A": [[-3.604, 12.483, 0.0], [-9.009, -9.363, 0.0], [0.0, 0.0, 31.387]], "symbols": ["Zr", "Zr", "N", "N", "Cl", "Cl", "Zr", "Zr", "N", "N", "Cl", "Cl", "Zr", "Zr", "N", "N", "Cl", "Cl", "Zr", "Zr", "N", "N", "Cl", "Cl", "Zr", "Zr", "N", "N", "Cl", "Cl", "Zr", "Zr", "N", "N", "Cl", "Cl", "Zr", "Zr", "N", "N", "Cl", "Cl", "Zr", "Zr", "N", "N", "Cl", "Cl", "Zr", "Zr", "N", "N", "Cl", "Cl", "Zr", "Zr", "N", "N", "Cl", "Cl", "Zr", "Zr", "N", "N", "Cl", "Cl", "Zr", "Zr", "N", "N", "Cl", "Cl", "Zr", "Zr", "N", "N", "Cl", "Cl", "Si", "Si", "Si", "Si", "Si", "Si", "Si", "Si", "Si", "Si", "Si", "Si", "Ni", "Ni", "Ni", "Ni", "Ni", "Ni", "Ni", "Ni", "Ni", "Ni", "Ni", "Ni", "Si", "Si", "Si", "Si", "Si", "Si", "Si", "Si", "Si", "Si", "Si", "Si", "Si", "Si", "Si", "Si", "Si", "Si", "Si", "Si", "Si", "Si", "Si", "Si", "Ni", "Ni", "Ni", "Ni", "Ni", "Ni", "Ni", "Ni", "Ni", "Ni", "Ni", "Ni", "Si", "Si", "Si", "Si", "Si", "Si", "Si", "Si", "Si", "Si", "Si", "Si", "Si", "Si", "Si", "Si", "Si", "Si", "Si", "Si", "Si", "Si", "Si", "Si", "Ni", "Ni", "Ni", "Ni", "Ni", "Ni", "Ni", "Ni", "Ni", "Ni", "Ni", "Ni", "Si", "Si", "Si", "Si", "Si", "Si", "Si", "Si", "Si", "Si", "Si", "Si"], "positions_A": [[-15.195, -0.537, 22.582], [-13.394, 0.502, 19.966], [-15.195, -0.539, 20.404], [-13.393, 0.5, 22.124], [-15.198, 1.542, 24.385], [-15.2, 1.545, 18.139], [-16.997, 2.586, 22.585], [-15.197, 3.626, 19.97], [-16.998, 2.586, 20.408], [-15.195, 3.624, 22.128], [-17.001, 4.665, 24.387], [-16.998, 4.67, 18.145], [-18.801, 5.709, 22.584], [-16.997, 6.745, 19.97], [-18.801, 5.709, 20.406], [-16.998, 6.745, 22.128], [-18.804, 7.786, 24.385], [-18.798, 7.79, 18.138], [-13.394, 2.583, 22.584], [-11.597, 3.623, 19.968], [-13.396, 2.581, 20.407], [-11.595, 3.624, 22.126], [-13.396, 4.664, 24.387], [-13.398, 4.664, 18.143], [-15.195, 5.706, 22.587], [-13.395, 6.745, 19.969], [-15.195, 5.705, 20.41], [-13.393, 6.746, 22.128], [-15.197, 7.786, 24.386], [-15.19, 7.784, 18.144], [-16.996, 8.826, 22.584], [-15.193, 9.864, 19.967], [-16.995, 8.825, 20.406], [-15.193, 9.864, 22.125], [-17.0, 10.905, 24.384], [-16.995, 10.9, 18.138], [-11.592, 5.706, 22.584], [-9.793, 6.746, 19.968], [-11.592, 5.704, 20.407], [-9.791, 6.746, 22.124], [-11.592, 7.788, 24.385], [-11.587, 7.786, 18.138], [-13.39, 8.828, 22.583], [-11.591, 9.87, 19.966], [-13.389, 8.826, 20.406], [-11.589, 9.869, 22.124], [-13.395, 10.907, 24.384], [-13.385, 10.906, 18.134], [-15.194, 11.946, 22.581], [-13.395, 12.988, 19.965], [-15.194, 11.944, 20.404], [-13.394, 12.987, 22.124], [-15.199, 14.026, 24.384], [-15.205, 14.022, 18.136], [-7.989, 5.706, 22.582], [-6.185, 6.744, 19.967], [-7.989, 5.706, 20.404], [-6.186, 6.743, 22.124], [-7.99, 7.786, 24.384], [-7.988, 7.788, 18.14], [-9.788, 8.829, 22.582], [-7.988, 9.87, 19.968], [-9.788, 8.828, 20.404], [-7.986, 9.867, 22.125], [-9.792, 10.908, 24.384], [-9.786, 10.916, 18.138], [-11.591, 11.95, 22.582], [-9.791, 12.991, 19.968], [-11.591, 11.95, 20.404], [-9.79, 12.99, 22.126], [-11.596, 14.029, 24.384], [-11.597, 14.038, 18.134], [-13.396, 15.069, 22.582], [-11.596, 16.108, 19.966], [-13.398, 15.067, 20.404], [-11.595, 16.108, 22.124], [-13.398, 17.149, 24.384], [-13.401, 17.151, 18.139], [0.008, 0.0, 14.774], [-1.799, 6.244, 14.774], [-2.697, 2.601, 14.772], [-3.6, -1.042, 14.774], [-4.499, -4.682, 14.764], [-4.501, 8.843, 14.774], [-5.401, 5.204, 14.772], [-6.302, 1.559, 14.773], [-7.202, -2.084, 14.773], [-8.101, -5.723, 14.772], [-9.003, 4.162, 14.772], [-9.904, 0.521, 14.773], [-4.2, 1.034, 14.007], [-6.005, 7.28, 14.006], [-6.904, 3.638, 14.008], [-7.803, -0.006, 14.005], [-8.706, -3.643, 14.007], [-5.1, -2.607, 14.006], [-6.0, -6.242, 14.006], [-10.503, 2.6, 14.004], [-11.41, -1.041, 14.005], [-3.304, 4.681, 14.007], [-9.602, -7.282, 14.006], [-1.495, -1.563, 14.008], [-2.096, 0.519, 13.257], [-3.902, 6.762, 13.254], [-4.802, 3.116, 13.257], [-5.702, -0.525, 13.255], [-6.606, -4.162, 13.252], [-2.997, -3.121, 13.252], [-7.504, 5.717, 13.252], [-8.403, 2.076, 13.254], [-9.308, -1.562, 13.254], [-1.2, 4.161, 13.256], [-7.502, -7.803, 13.254], [-12.006, 1.041, 13.254], [-10.511, 2.601, 11.695], [-8.709, -3.641, 11.695], [-0.601, 2.081, 11.695], [-1.502, -1.56, 11.695], [-6.006, 7.282, 11.695], [-2.402, 8.322, 11.695], [-3.303, 4.681, 11.695], [-4.204, 1.04, 11.695], [-5.105, -2.601, 11.695], [-6.006, -6.242, 11.695], [-6.907, 3.641, 11.695], [-7.808, 0.0, 11.695], [-2.102, 0.52, 10.896], [-3.904, 6.762, 10.896], [-4.805, 3.121, 10.896], [-5.706, -0.52, 10.896], [-6.607, -4.161, 10.896], [-3.003, -3.121, 10.896], [-7.508, 5.722, 10.896], [-8.408, 2.081, 10.896], [-9.309, -1.56, 10.896], [-1.201, 4.161, 10.896], [-7.508, -7.802, 10.896], [-12.012, 1.04, 10.896], [0.0, 0.0, 10.088], [-1.802, 6.242, 10.088], [-2.703, 2.601, 10.088], [-3.604, -1.04, 10.088], [-4.505, -4.681, 10.088], [-4.505, 8.842, 10.088], [-5.406, 5.201, 10.088], [-6.306, 1.56, 10.088], [-7.207, -2.081, 10.088], [-8.108, -5.722, 10.088], [-9.009, 4.161, 10.088], [-9.91, 0.52, 10.088], [-8.408, 2.081, 8.53], [-6.607, -4.161, 8.53], [-11.111, 4.681, 8.53], [-3.003, 10.403, 8.53], [-3.904, 6.762, 8.53], [-9.309, -1.56, 8.53], [-1.201, 4.161, 8.53], [-2.102, 0.52, 8.53], [-3.003, -3.121, 8.53], [-7.508, 5.722, 8.53], [-4.805, 3.121, 8.53], [-5.706, -0.52, 8.53], [0.0, 0.0, 7.777], [-1.802, 6.242, 7.777], [-2.703, 2.601, 7.777], [-3.604, -1.04, 7.777], [-4.505, -4.681, 7.777], [-4.505, 8.842, 7.777], [-5.406, 5.201, 7.777], [-6.306, 1.56, 7.777], [-7.207, -2.081, 7.777], [-8.108, -5.722, 7.777], [-9.009, 4.161, 7.777], [-9.91, 0.52, 7.777], [-10.511, 2.601, 7.0], [-8.709, -3.641, 7.0], [-0.601, 2.081, 7.0], [-1.502, -1.56, 7.0], [-6.006, 7.282, 7.0], [-2.402, 8.322, 7.0], [-3.303, 4.681, 7.0], [-4.204, 1.04, 7.0], [-5.105, -2.601, 7.0], [-6.006, -6.242, 7.0], [-6.907, 3.641, 7.0], [-7.808, 0.0, 7.0]]}, "structure_after_dft": {"cell_A": [[-3.604, 12.483, 0.0], [-9.009, -9.363, 0.0], [0.0, 0.0, 31.387]], "symbols": ["Zr", "Zr", "N", "N", "Cl", "Cl", "Zr", "Zr", "N", "N", "Cl", "Cl", "Zr", "Zr", "N", "N", "Cl", "Cl", "Zr", "Zr", "N", "N", "Cl", "Cl", "Zr", "Zr", "N", "N", "Cl", "Cl", "Zr", "Zr", "N", "N", "Cl", "Cl", "Zr", "Zr", "N", "N", "Cl", "Cl", "Zr", "Zr", "N", "N", "Cl", "Cl", "Zr", "Zr", "N", "N", "Cl", "Cl", "Zr", "Zr", "N", "N", "Cl", "Cl", "Zr", "Zr", "N", "N", "Cl", "Cl", "Zr", "Zr", "N", "N", "Cl", "Cl", "Zr", "Zr", "N", "N", "Cl", "Cl", "Si", "Si", "Si", "Si", "Si", "Si", "Si", "Si", "Si", "Si", "Si", "Si", "Ni", "Ni", "Ni", "Ni", "Ni", "Ni", "Ni", "Ni", "Ni", "Ni", "Ni", "Ni", "Si", "Si", "Si", "Si", "Si", "Si", "Si", "Si", "Si", "Si", "Si", "Si", "Si", "Si", "Si", "Si", "Si", "Si", "Si", "Si", "Si", "Si", "Si", "Si", "Ni", "Ni", "Ni", "Ni", "Ni", "Ni", "Ni", "Ni", "Ni", "Ni", "Ni", "Ni", "Si", "Si", "Si", "Si", "Si", "Si", "Si", "Si", "Si", "Si", "Si", "Si", "Si", "Si", "Si", "Si", "Si", "Si", "Si", "Si", "Si", "Si", "Si", "Si", "Ni", "Ni", "Ni", "Ni", "Ni", "Ni", "Ni", "Ni", "Ni", "Ni", "Ni", "Ni", "Si", "Si", "Si", "Si", "Si", "Si", "Si", "Si", "Si", "Si", "Si", "Si"], "positions_A": [[-15.194, -0.537, 22.484], [-13.393, 0.502, 19.866], [-15.194, -0.538, 20.312], [-13.392, 0.502, 22.03], [-15.194, 1.544, 24.288], [-15.197, 1.54, 18.054], [-16.998, 2.586, 22.485], [-15.196, 3.626, 19.869], [-16.998, 2.587, 20.314], [-15.195, 3.625, 22.032], [-16.998, 4.666, 24.289], [-16.998, 4.671, 18.056], [-18.801, 5.707, 22.484], [-16.997, 6.745, 19.869], [-18.802, 5.708, 20.313], [-16.998, 6.745, 22.032], [-18.801, 7.786, 24.288], [-18.803, 7.788, 18.054], [-13.394, 2.583, 22.484], [-11.596, 3.624, 19.867], [-13.395, 2.582, 20.313], [-11.594, 3.625, 22.031], [-13.394, 4.666, 24.289], [-13.398, 4.664, 18.056], [-15.196, 5.706, 22.486], [-13.394, 6.746, 19.869], [-15.195, 5.706, 20.316], [-13.394, 6.748, 22.032], [-15.196, 7.787, 24.289], [-15.19, 7.783, 18.055], [-16.996, 8.826, 22.484], [-15.193, 9.865, 19.866], [-16.996, 8.825, 20.314], [-15.194, 9.866, 22.03], [-16.997, 10.906, 24.287], [-16.995, 10.896, 18.05], [-11.593, 5.706, 22.485], [-9.792, 6.747, 19.87], [-11.593, 5.706, 20.314], [-9.792, 6.748, 22.031], [-11.592, 7.789, 24.288], [-11.586, 7.789, 18.053], [-13.392, 8.828, 22.484], [-11.59, 9.87, 19.866], [-13.39, 8.828, 20.313], [-11.591, 9.87, 22.03], [-13.393, 10.908, 24.287], [-13.386, 10.907, 18.044], [-15.194, 11.946, 22.482], [-13.395, 12.988, 19.862], [-15.194, 11.945, 20.31], [-13.394, 12.988, 22.028], [-15.196, 14.027, 24.287], [-15.203, 14.022, 18.045], [-7.99, 5.706, 22.484], [-6.186, 6.744, 19.87], [-7.991, 5.706, 20.312], [-6.187, 6.744, 22.031], [-7.988, 7.787, 24.288], [-7.988, 7.786, 18.055], [-9.79, 8.829, 22.484], [-7.986, 9.869, 19.87], [-9.789, 8.83, 20.312], [-7.986, 9.868, 22.031], [-9.79, 10.909, 24.288], [-9.783, 10.915, 18.05], [-11.592, 11.95, 22.482], [-9.79, 12.991, 19.866], [-11.592, 11.951, 20.31], [-9.79, 12.99, 22.03], [-11.594, 14.028, 24.287], [-11.597, 14.037, 18.046], [-13.396, 15.068, 22.482], [-11.596, 16.109, 19.867], [-13.398, 15.068, 20.311], [-11.595, 16.109, 22.03], [-13.395, 17.149, 24.288], [-13.403, 17.152, 18.052], [0.004, 0.001, 14.746], [-1.802, 6.246, 14.747], [-2.701, 2.603, 14.747], [-3.605, -1.04, 14.742], [-4.504, -4.68, 14.734], [-4.504, 8.847, 14.742], [-5.404, 5.207, 14.74], [-6.306, 1.56, 14.746], [-7.209, -2.082, 14.743], [-8.105, -5.722, 14.741], [-9.004, 4.162, 14.741], [-9.908, 0.522, 14.749], [-4.203, 1.04, 14.038], [-6.006, 7.285, 14.039], [-6.904, 3.642, 14.039], [-7.807, -0.001, 14.04], [-8.709, -3.64, 14.039], [-5.105, -2.602, 14.039], [-6.003, -6.24, 14.039], [-10.506, 2.603, 14.04], [-11.412, -1.036, 14.041], [-3.304, 4.685, 14.038], [-9.606, -7.279, 14.038], [-1.499, -1.558, 14.039], [-2.1, 0.523, 13.317], [-3.903, 6.766, 13.315], [-4.802, 3.12, 13.316], [-5.706, -0.52, 13.315], [-6.608, -4.16, 13.313], [-3.001, -3.117, 13.314], [-7.505, 5.722, 13.313], [-8.405, 2.079, 13.315], [-9.311, -1.559, 13.315], [-1.202, 4.163, 13.316], [-7.505, -7.801, 13.315], [-12.009, 1.044, 13.315], [-10.511, 2.601, 11.752], [-8.709, -3.641, 11.752], [-0.601, 2.081, 11.752], [-1.502, -1.56, 11.752], [-6.006, 7.282, 11.752], [-2.402, 8.322, 11.752], [-3.303, 4.681, 11.752], [-4.204, 1.04, 11.752], [-5.105, -2.601, 11.752], [-6.006, -6.242, 11.752], [-6.907, 3.641, 11.752], [-7.808, 0.0, 11.752], [-2.102, 0.52, 10.956], [-3.904, 6.762, 10.956], [-4.805, 3.121, 10.956], [-5.706, -0.52, 10.956], [-6.607, -4.161, 10.956], [-3.003, -3.121, 10.956], [-7.508, 5.722, 10.956], [-8.408, 2.081, 10.956], [-9.309, -1.56, 10.956], [-1.201, 4.161, 10.956], [-7.508, -7.802, 10.956], [-12.012, 1.04, 10.956], [0.0, 0.0, 10.166], [-1.802, 6.242, 10.166], [-2.703, 2.601, 10.166], [-3.604, -1.04, 10.166], [-4.505, -4.681, 10.166], [-4.505, 8.842, 10.166], [-5.406, 5.201, 10.166], [-6.306, 1.56, 10.166], [-7.207, -2.081, 10.166], [-8.108, -5.722, 10.166], [-9.009, 4.161, 10.166], [-9.91, 0.52, 10.166], [-8.408, 2.081, 8.602], [-6.607, -4.161, 8.602], [-11.111, 4.681, 8.602], [-3.003, 10.403, 8.602], [-3.904, 6.762, 8.602], [-9.309, -1.56, 8.602], [-1.201, 4.161, 8.602], [-2.102, 0.52, 8.602], [-3.003, -3.121, 8.602], [-7.508, 5.722, 8.602], [-4.805, 3.121, 8.602], [-5.706, -0.52, 8.602], [0.0, 0.0, 7.877], [-1.802, 6.242, 7.877], [-2.703, 2.601, 7.877], [-3.604, -1.04, 7.877], [-4.505, -4.681, 7.877], [-4.505, 8.842, 7.877], [-5.406, 5.201, 7.877], [-6.306, 1.56, 7.877], [-7.207, -2.081, 7.877], [-8.108, -5.722, 7.877], [-9.009, 4.161, 7.877], [-9.91, 0.52, 7.877], [-10.511, 2.601, 7.176], [-8.709, -3.641, 7.176], [-0.601, 2.081, 7.176], [-1.502, -1.56, 7.176], [-6.006, 7.282, 7.176], [-2.402, 8.322, 7.176], [-3.303, 4.681, 7.176], [-4.204, 1.04, 7.176], [-5.105, -2.601, 7.176], [-6.006, -6.242, 7.176], [-6.907, 3.641, 7.176], [-7.808, 0.0, 7.176]]}}, {"contact_thickness": "12 planes", "contact_strains": [-0.0132, -0.0132], "area_A2": 146.2, "weight": 0.5, "values": {"electron_barrier_eV": 0.26, "hole_barrier_eV": 2.621, "work_function_of_slab_underside_eV": 4.593, "vacuum_level_change_on_adding_sheet_eV": 0.196, "rigid_work_of_separation_J_per_m2": 0.265, "spacing_between_outer_planes_A": 3.313}, "largest_force_eV_per_A": 0.004, "structure_from_learned_potential": {"cell_A": [[-3.604, 12.483, 0.0], [-9.009, -9.363, 0.0], [0.0, 0.0, 34.523]], "symbols": ["Zr", "Zr", "N", "N", "Cl", "Cl", "Zr", "Zr", "N", "N", "Cl", "Cl", "Zr", "Zr", "N", "N", "Cl", "Cl", "Zr", "Zr", "N", "N", "Cl", "Cl", "Zr", "Zr", "N", "N", "Cl", "Cl", "Zr", "Zr", "N", "N", "Cl", "Cl", "Zr", "Zr", "N", "N", "Cl", "Cl", "Zr", "Zr", "N", "N", "Cl", "Cl", "Zr", "Zr", "N", "N", "Cl", "Cl", "Zr", "Zr", "N", "N", "Cl", "Cl", "Zr", "Zr", "N", "N", "Cl", "Cl", "Zr", "Zr", "N", "N", "Cl", "Cl", "Zr", "Zr", "N", "N", "Cl", "Cl", "Si", "Si", "Si", "Si", "Si", "Si", "Si", "Si", "Si", "Si", "Si", "Si", "Ni", "Ni", "Ni", "Ni", "Ni", "Ni", "Ni", "Ni", "Ni", "Ni", "Ni", "Ni", "Si", "Si", "Si", "Si", "Si", "Si", "Si", "Si", "Si", "Si", "Si", "Si", "Si", "Si", "Si", "Si", "Si", "Si", "Si", "Si", "Si", "Si", "Si", "Si", "Ni", "Ni", "Ni", "Ni", "Ni", "Ni", "Ni", "Ni", "Ni", "Ni", "Ni", "Ni", "Si", "Si", "Si", "Si", "Si", "Si", "Si", "Si", "Si", "Si", "Si", "Si", "Si", "Si", "Si", "Si", "Si", "Si", "Si", "Si", "Si", "Si", "Si", "Si", "Ni", "Ni", "Ni", "Ni", "Ni", "Ni", "Ni", "Ni", "Ni", "Ni", "Ni", "Ni", "Si", "Si", "Si", "Si", "Si", "Si", "Si", "Si", "Si", "Si", "Si", "Si", "Si", "Si", "Si", "Si", "Si", "Si", "Si", "Si", "Si", "Si", "Si", "Si", "Ni", "Ni", "Ni", "Ni", "Ni", "Ni", "Ni", "Ni", "Ni", "Ni", "Ni", "Ni", "Si", "Si", "Si", "Si", "Si", "Si", "Si", "Si", "Si", "Si", "Si", "Si"], "positions_A": [[-15.195, -0.536, 25.719], [-13.394, 0.503, 23.103], [-15.195, -0.538, 23.542], [-13.393, 0.501, 25.261], [-15.198, 1.542, 27.522], [-15.2, 1.544, 21.276], [-16.998, 2.587, 25.721], [-15.198, 3.626, 23.106], [-16.998, 2.586, 23.544], [-15.196, 3.624, 25.264], [-17.001, 4.665, 27.523], [-16.999, 4.67, 21.281], [-18.801, 5.708, 25.72], [-16.998, 6.745, 23.106], [-18.802, 5.708, 23.543], [-16.998, 6.745, 25.264], [-18.804, 7.786, 27.521], [-18.799, 7.79, 21.275], [-13.395, 2.583, 25.72], [-11.597, 3.624, 23.104], [-13.396, 2.582, 23.543], [-11.595, 3.624, 25.262], [-13.396, 4.665, 27.523], [-13.398, 4.665, 21.279], [-15.195, 5.707, 25.722], [-13.396, 6.745, 23.105], [-15.196, 5.705, 23.546], [-13.394, 6.746, 25.264], [-15.198, 7.786, 27.523], [-15.191, 7.784, 21.28], [-16.996, 8.826, 25.72], [-15.194, 9.865, 23.103], [-16.996, 8.825, 23.543], [-15.194, 9.864, 25.261], [-17.0, 10.905, 27.521], [-16.996, 10.9, 21.275], [-11.593, 5.706, 25.72], [-9.794, 6.746, 23.106], [-11.594, 5.705, 23.544], [-9.792, 6.747, 25.261], [-11.593, 7.788, 27.521], [-11.587, 7.787, 21.276], [-13.391, 8.828, 25.72], [-11.592, 9.87, 23.103], [-13.39, 8.826, 23.543], [-11.59, 9.869, 25.261], [-13.396, 10.908, 27.521], [-13.386, 10.906, 21.27], [-15.194, 11.947, 25.718], [-13.396, 12.988, 23.101], [-15.194, 11.944, 23.54], [-13.395, 12.987, 25.26], [-15.199, 14.026, 27.521], [-15.205, 14.023, 21.273], [-7.989, 5.706, 25.719], [-6.186, 6.744, 23.105], [-7.99, 5.705, 23.542], [-6.186, 6.744, 25.261], [-7.991, 7.786, 27.52], [-7.988, 7.788, 21.279], [-9.789, 8.829, 25.719], [-7.988, 9.87, 23.105], [-9.789, 8.828, 23.542], [-7.987, 9.867, 25.261], [-9.792, 10.908, 27.521], [-9.786, 10.916, 21.275], [-11.592, 11.95, 25.718], [-9.791, 12.991, 23.104], [-11.592, 11.95, 23.54], [-9.79, 12.99, 25.262], [-11.597, 14.029, 27.521], [-11.598, 14.039, 21.271], [-13.396, 15.069, 25.718], [-11.596, 16.108, 23.103], [-13.398, 15.068, 23.541], [-11.596, 16.108, 25.261], [-13.398, 17.149, 27.521], [-13.4, 17.152, 21.277], [0.007, -0.0, 17.906], [-1.799, 6.244, 17.906], [-2.697, 2.601, 17.905], [-3.601, -1.042, 17.906], [-4.499, -4.682, 17.896], [-4.501, 8.844, 17.906], [-5.401, 5.204, 17.905], [-6.302, 1.559, 17.907], [-7.203, -2.084, 17.906], [-8.102, -5.723, 17.906], [-9.003, 4.162, 17.905], [-9.904, 0.521, 17.907], [-4.2, 1.034, 17.136], [-6.006, 7.28, 17.135], [-6.904, 3.638, 17.136], [-7.804, -0.007, 17.134], [-8.707, -3.643, 17.136], [-5.1, -2.607, 17.134], [-6.0, -6.241, 17.134], [-10.504, 2.6, 17.133], [-11.41, -1.041, 17.133], [-3.304, 4.68, 17.136], [-9.603, -7.282, 17.135], [-1.496, -1.563, 17.136], [-2.097, 0.519, 16.39], [-3.902, 6.761, 16.386], [-4.802, 3.116, 16.389], [-5.702, -0.524, 16.387], [-6.607, -4.162, 16.384], [-2.997, -3.121, 16.384], [-7.504, 5.717, 16.384], [-8.404, 2.076, 16.387], [-9.308, -1.562, 16.387], [-1.201, 4.161, 16.389], [-7.503, -7.803, 16.386], [-12.007, 1.04, 16.387], [-10.511, 2.601, 14.833], [-8.709, -3.641, 14.833], [-0.601, 2.081, 14.833], [-1.502, -1.56, 14.833], [-6.006, 7.282, 14.833], [-2.402, 8.322, 14.833], [-3.303, 4.681, 14.833], [-4.204, 1.04, 14.833], [-5.105, -2.601, 14.833], [-6.006, -6.242, 14.833], [-6.907, 3.641, 14.833], [-7.808, 0.0, 14.833], [-2.102, 0.52, 14.016], [-3.904, 6.762, 14.016], [-4.805, 3.121, 14.016], [-5.706, -0.52, 14.016], [-6.607, -4.161, 14.016], [-3.003, -3.121, 14.016], [-7.508, 5.722, 14.016], [-8.408, 2.081, 14.016], [-9.309, -1.56, 14.016], [-1.201, 4.161, 14.016], [-7.508, -7.802, 14.016], [-12.012, 1.04, 14.016], [0.0, 0.0, 13.232], [-1.802, 6.242, 13.232], [-2.703, 2.601, 13.232], [-3.604, -1.04, 13.232], [-4.505, -4.681, 13.232], [-4.505, 8.842, 13.232], [-5.406, 5.201, 13.232], [-6.306, 1.56, 13.232], [-7.207, -2.081, 13.232], [-8.108, -5.722, 13.232], [-9.009, 4.161, 13.232], [-9.91, 0.52, 13.232], [-8.408, 2.081, 11.689], [-6.607, -4.161, 11.689], [-11.111, 4.681, 11.689], [-3.003, 10.403, 11.689], [-3.904, 6.762, 11.689], [-9.309, -1.56, 11.689], [-1.201, 4.161, 11.689], [-2.102, 0.52, 11.689], [-3.003, -3.121, 11.689], [-7.508, 5.722, 11.689], [-4.805, 3.121, 11.689], [-5.706, -0.52, 11.689], [0.0, 0.0, 10.909], [-1.802, 6.242, 10.909], [-2.703, 2.601, 10.909], [-3.604, -1.04, 10.909], [-4.505, -4.681, 10.909], [-4.505, 8.842, 10.909], [-5.406, 5.201, 10.909], [-6.306, 1.56, 10.909], [-7.207, -2.081, 10.909], [-8.108, -5.722, 10.909], [-9.009, 4.161, 10.909], [-9.91, 0.52, 10.909], [-10.511, 2.601, 10.084], [-8.709, -3.641, 10.084], [-0.601, 2.081, 10.084], [-1.502, -1.56, 10.084], [-6.006, 7.282, 10.084], [-2.402, 8.322, 10.084], [-3.303, 4.681, 10.084], [-4.204, 1.04, 10.084], [-5.105, -2.601, 10.084], [-6.006, -6.242, 10.084], [-6.907, 3.641, 10.084], [-7.808, 0.0, 10.084], [-6.306, 1.56, 8.531], [-8.108, 7.802, 8.531], [-9.009, 4.161, 8.531], [-9.91, 0.52, 8.531], [-1.802, 6.242, 8.531], [-7.207, -2.081, 8.531], [-8.108, -5.722, 8.531], [-3.604, 12.483, 8.531], [-4.505, 8.842, 8.531], [-5.406, 5.201, 8.531], [-2.703, 2.601, 8.531], [-3.604, -1.04, 8.531], [-10.511, 2.601, 7.783], [-8.709, -3.641, 7.783], [-0.601, 2.081, 7.783], [-1.502, -1.56, 7.783], [-6.006, 7.282, 7.783], [-2.402, 8.322, 7.783], [-3.303, 4.681, 7.783], [-4.204, 1.04, 7.783], [-5.105, -2.601, 7.783], [-6.006, -6.242, 7.783], [-6.907, 3.641, 7.783], [-7.808, 0.0, 7.783], [-8.408, 2.081, 7.0], [-6.607, -4.161, 7.0], [-11.111, 4.681, 7.0], [-3.003, 10.403, 7.0], [-3.904, 6.762, 7.0], [-9.309, -1.56, 7.0], [-1.201, 4.161, 7.0], [-2.102, 0.52, 7.0], [-3.003, -3.121, 7.0], [-7.508, 5.722, 7.0], [-4.805, 3.121, 7.0], [-5.706, -0.52, 7.0]]}, "structure_after_dft": {"cell_A": [[-3.604, 12.483, 0.0], [-9.009, -9.363, 0.0], [0.0, 0.0, 34.523]], "symbols": ["Zr", "Zr", "N", "N", "Cl", "Cl", "Zr", "Zr", "N", "N", "Cl", "Cl", "Zr", "Zr", "N", "N", "Cl", "Cl", "Zr", "Zr", "N", "N", "Cl", "Cl", "Zr", "Zr", "N", "N", "Cl", "Cl", "Zr", "Zr", "N", "N", "Cl", "Cl", "Zr", "Zr", "N", "N", "Cl", "Cl", "Zr", "Zr", "N", "N", "Cl", "Cl", "Zr", "Zr", "N", "N", "Cl", "Cl", "Zr", "Zr", "N", "N", "Cl", "Cl", "Zr", "Zr", "N", "N", "Cl", "Cl", "Zr", "Zr", "N", "N", "Cl", "Cl", "Zr", "Zr", "N", "N", "Cl", "Cl", "Si", "Si", "Si", "Si", "Si", "Si", "Si", "Si", "Si", "Si", "Si", "Si", "Ni", "Ni", "Ni", "Ni", "Ni", "Ni", "Ni", "Ni", "Ni", "Ni", "Ni", "Ni", "Si", "Si", "Si", "Si", "Si", "Si", "Si", "Si", "Si", "Si", "Si", "Si", "Si", "Si", "Si", "Si", "Si", "Si", "Si", "Si", "Si", "Si", "Si", "Si", "Ni", "Ni", "Ni", "Ni", "Ni", "Ni", "Ni", "Ni", "Ni", "Ni", "Ni", "Ni", "Si", "Si", "Si", "Si", "Si", "Si", "Si", "Si", "Si", "Si", "Si", "Si", "Si", "Si", "Si", "Si", "Si", "Si", "Si", "Si", "Si", "Si", "Si", "Si", "Ni", "Ni", "Ni", "Ni", "Ni", "Ni", "Ni", "Ni", "Ni", "Ni", "Ni", "Ni", "Si", "Si", "Si", "Si", "Si", "Si", "Si", "Si", "Si", "Si", "Si", "Si", "Si", "Si", "Si", "Si", "Si", "Si", "Si", "Si", "Si", "Si", "Si", "Si", "Ni", "Ni", "Ni", "Ni", "Ni", "Ni", "Ni", "Ni", "Ni", "Ni", "Ni", "Ni", "Si", "Si", "Si", "Si", "Si", "Si", "Si", "Si", "Si", "Si", "Si", "Si"], "positions_A": [[-15.195, -0.537, 25.622], [-13.393, 0.502, 23.003], [-15.194, -0.538, 23.451], [-13.393, 0.503, 25.168], [-15.195, 1.544, 27.426], [-15.196, 1.54, 21.193], [-16.998, 2.587, 25.622], [-15.196, 3.626, 23.006], [-16.998, 2.587, 23.452], [-15.195, 3.626, 25.17], [-16.999, 4.666, 27.426], [-16.998, 4.67, 21.194], [-18.802, 5.707, 25.622], [-16.998, 6.745, 23.006], [-18.803, 5.708, 23.451], [-16.999, 6.745, 25.17], [-18.802, 7.786, 27.426], [-18.805, 7.788, 21.193], [-13.394, 2.584, 25.622], [-11.596, 3.625, 23.004], [-13.395, 2.582, 23.451], [-11.595, 3.626, 25.168], [-13.394, 4.666, 27.426], [-13.398, 4.665, 21.194], [-15.196, 5.706, 25.624], [-13.395, 6.747, 23.006], [-15.196, 5.706, 23.454], [-13.395, 6.748, 25.17], [-15.196, 7.787, 27.426], [-15.192, 7.783, 21.192], [-16.997, 8.826, 25.622], [-15.194, 9.865, 23.003], [-16.996, 8.825, 23.452], [-15.195, 9.866, 25.167], [-16.997, 10.906, 27.425], [-16.996, 10.896, 21.188], [-11.594, 5.706, 25.622], [-9.793, 6.748, 23.008], [-11.594, 5.706, 23.452], [-9.792, 6.748, 25.169], [-11.592, 7.789, 27.426], [-11.586, 7.791, 21.192], [-13.393, 8.829, 25.621], [-11.591, 9.87, 23.003], [-13.391, 8.828, 23.45], [-11.591, 9.87, 25.167], [-13.394, 10.909, 27.424], [-13.387, 10.907, 21.181], [-15.195, 11.947, 25.62], [-13.395, 12.988, 22.999], [-15.194, 11.945, 23.448], [-13.395, 12.988, 25.165], [-15.196, 14.027, 27.425], [-15.203, 14.023, 21.183], [-7.991, 5.706, 25.622], [-6.186, 6.744, 23.007], [-7.992, 5.706, 23.451], [-6.187, 6.744, 25.169], [-7.989, 7.787, 27.425], [-7.988, 7.786, 21.195], [-9.79, 8.829, 25.622], [-7.987, 9.869, 23.007], [-9.789, 8.83, 23.451], [-7.987, 9.868, 25.169], [-9.79, 10.909, 27.425], [-9.783, 10.915, 21.189], [-11.593, 11.95, 25.62], [-9.79, 12.991, 23.003], [-11.592, 11.951, 23.448], [-9.791, 12.99, 25.168], [-11.594, 14.028, 27.425], [-11.598, 14.037, 21.183], [-13.397, 15.068, 25.62], [-11.596, 16.109, 23.004], [-13.398, 15.068, 23.448], [-11.596, 16.109, 25.168], [-13.396, 17.149, 27.425], [-13.404, 17.153, 21.19], [0.004, 0.001, 17.881], [-1.803, 6.245, 17.882], [-2.702, 2.602, 17.884], [-3.606, -1.041, 17.876], [-4.505, -4.681, 17.866], [-4.505, 8.847, 17.875], [-5.404, 5.206, 17.873], [-6.306, 1.559, 17.881], [-7.21, -2.083, 17.876], [-8.106, -5.723, 17.875], [-9.004, 4.161, 17.874], [-9.909, 0.521, 17.884], [-4.204, 1.039, 17.15], [-6.007, 7.285, 17.153], [-6.905, 3.641, 17.152], [-7.808, -0.002, 17.154], [-8.71, -3.641, 17.153], [-5.106, -2.603, 17.153], [-6.003, -6.241, 17.153], [-10.506, 2.602, 17.154], [-11.413, -1.037, 17.154], [-3.305, 4.684, 17.151], [-9.607, -7.28, 17.15], [-1.5, -1.558, 17.152], [-2.1, 0.523, 16.436], [-3.903, 6.765, 16.434], [-4.803, 3.119, 16.436], [-5.706, -0.521, 16.435], [-6.609, -4.161, 16.432], [-3.002, -3.117, 16.432], [-7.505, 5.721, 16.432], [-8.406, 2.078, 16.434], [-9.312, -1.56, 16.435], [-1.204, 4.162, 16.436], [-7.506, -7.802, 16.434], [-12.01, 1.044, 16.435], [-10.511, 2.601, 14.872], [-8.709, -3.641, 14.872], [-0.601, 2.081, 14.872], [-1.502, -1.56, 14.872], [-6.006, 7.282, 14.872], [-2.402, 8.322, 14.872], [-3.303, 4.681, 14.872], [-4.204, 1.04, 14.872], [-5.105, -2.601, 14.872], [-6.006, -6.242, 14.872], [-6.907, 3.641, 14.872], [-7.808, 0.0, 14.872], [-2.102, 0.52, 14.066], [-3.904, 6.762, 14.066], [-4.805, 3.121, 14.066], [-5.706, -0.52, 14.066], [-6.607, -4.161, 14.066], [-3.003, -3.121, 14.066], [-7.508, 5.722, 14.066], [-8.408, 2.081, 14.066], [-9.309, -1.56, 14.066], [-1.201, 4.161, 14.066], [-7.508, -7.802, 14.066], [-12.012, 1.04, 14.066], [0.0, 0.0, 13.275], [-1.802, 6.242, 13.275], [-2.703, 2.601, 13.275], [-3.604, -1.04, 13.275], [-4.505, -4.681, 13.275], [-4.505, 8.842, 13.275], [-5.406, 5.201, 13.275], [-6.306, 1.56, 13.275], [-7.207, -2.081, 13.275], [-8.108, -5.722, 13.275], [-9.009, 4.161, 13.275], [-9.91, 0.52, 13.275], [-8.408, 2.081, 11.742], [-6.607, -4.161, 11.742], [-11.111, 4.681, 11.742], [-3.003, 10.403, 11.742], [-3.904, 6.762, 11.742], [-9.309, -1.56, 11.742], [-1.201, 4.161, 11.742], [-2.102, 0.52, 11.742], [-3.003, -3.121, 11.742], [-7.508, 5.722, 11.742], [-4.805, 3.121, 11.742], [-5.706, -0.52, 11.742], [0.0, 0.0, 10.948], [-1.802, 6.242, 10.948], [-2.703, 2.601, 10.948], [-3.604, -1.04, 10.948], [-4.505, -4.681, 10.948], [-4.505, 8.842, 10.948], [-5.406, 5.201, 10.948], [-6.306, 1.56, 10.948], [-7.207, -2.081, 10.948], [-8.108, -5.722, 10.948], [-9.009, 4.161, 10.948], [-9.91, 0.52, 10.948], [-10.511, 2.601, 10.146], [-8.709, -3.641, 10.146], [-0.601, 2.081, 10.146], [-1.502, -1.56, 10.146], [-6.006, 7.282, 10.146], [-2.402, 8.322, 10.146], [-3.303, 4.681, 10.146], [-4.204, 1.04, 10.146], [-5.105, -2.601, 10.146], [-6.006, -6.242, 10.146], [-6.907, 3.641, 10.146], [-7.808, 0.0, 10.146], [-6.306, 1.56, 8.582], [-8.108, 7.802, 8.582], [-9.009, 4.161, 8.582], [-9.91, 0.52, 8.582], [-1.802, 6.242, 8.582], [-7.207, -2.081, 8.582], [-8.108, -5.722, 8.582], [-3.604, 12.483, 8.582], [-4.505, 8.842, 8.582], [-5.406, 5.201, 8.582], [-2.703, 2.601, 8.582], [-3.604, -1.04, 8.582], [-10.511, 2.601, 7.865], [-8.709, -3.641, 7.865], [-0.601, 2.081, 7.865], [-1.502, -1.56, 7.865], [-6.006, 7.282, 7.865], [-2.402, 8.322, 7.865], [-3.303, 4.681, 7.865], [-4.204, 1.04, 7.865], [-5.105, -2.601, 7.865], [-6.006, -6.242, 7.865], [-6.907, 3.641, 7.865], [-7.808, 0.0, 7.865], [-8.408, 2.081, 7.142], [-6.607, -4.161, 7.142], [-11.111, 4.681, 7.142], [-3.003, 10.403, 7.142], [-3.904, 6.762, 7.142], [-9.309, -1.56, 7.142], [-1.201, 4.161, 7.142], [-2.102, 0.52, 7.142], [-3.003, -3.121, 7.142], [-7.508, 5.722, 7.142], [-4.805, 3.121, 7.142], [-5.706, -0.52, 7.142]]}}], "notes_on_the_results": {"notes": ["in the slab's own method the sheet's conduction edge lies at +0.00 eV from the Fermi level, so with 0.1 eV of smearing electrons enter that band and hold the Fermi level there; the electron barrier uses HSE06's edge with its spin–orbit shift, which lies at +0.26 eV from that one"]}, "run_times": ["starting structure from the learned potential PET-MAD, 2 runs (186 to 222 atoms): 75 to 92 s each on 16 vCPUs (AMD EPYC).", "r²SCAN+rVV10 relaxation in our DFT code, 2 runs (186 to 222 atoms): 1,743 to 1,974 s each on 60 vCPUs (Intel Xeon).", "r²SCAN+rVV10 single point in our DFT code, 2 runs (186 to 222 atoms): 396 to 543 s each on 60 vCPUs (Intel Xeon).", "r²SCAN+rVV10 single points on the whole and its two parts in our DFT code, 2 runs (186 to 222 atoms): 222 to 404 s each on 60 vCPUs (AMD EPYC)."]}